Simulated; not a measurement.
{"formula": "C13H6F5N", "space_group": "P-1", "property": "band gap", "method": {"name": "HSE06, without phonons or spin–orbit coupling, but for the values that name the coupling", "program": "dft", "known_error": ""}, "notes": ["Coordinates of k are in the reciprocal axes of the conventional cell."], "values": {"band_gap_eV": 3.1, "gap_type": "indirect", "valence_top_at": "Γ", "conduction_bottom_at": "zone-boundary point k = (0, 0.5, 0)", "least_direct_gap_eV": 3.14, "least_direct_gap_at": "zone-boundary point k = (0, 0.5, 0)", "band_gap_with_spin_orbit_eV": 3.1}, "structure": {"cell": {"a": 5.565, "b": 9.189, "c": 10.671, "alpha": 69.23, "beta": 82.59, "gamma": 82.9}, "sites": [["C", "2i", 0.0008, 0.3059, 0.1119], ["C", "2i", 0.0316, 0.0635, 0.6339], ["C", "2i", 0.0353, 0.8231, 0.1912], ["C", "2i", 0.0493, 0.1941, 0.9258], ["C", "2i", 0.0701, 0.717, 0.0051], ["C", "2i", 0.1058, 0.5733, 0.7149], ["C", "2i", 0.1087, 0.0827, 0.7451], ["C", "2i", 0.1089, 0.3615, 0.3431], ["C", "2i", 0.1544, 0.6004, 0.828], ["C", "2i", 0.2146, 0.2415, 0.1746], ["C", "2i", 0.2536, 0.7513, 0.2462], ["C", "2i", 0.268, 0.2669, 0.2877], ["C", "2i", 0.3148, 0.7775, 0.3578], ["H", "2i", 0.1417, -0.0096, 0.5835], ["H", "2i", 0.2207, 0.129, 0.9558], ["H", "2i", 0.2419, 0.6539, 0.0378], ["H", "2i", 0.2797, 0.0243, 0.7826], ["H", "2i", 0.3763, 0.6762, 0.2037], ["H", "2i", 0.4829, 0.7227, 0.4018], ["N", "2i", 0.1777, 0.8688, 0.4178], ["F", "2i", 0.1625, 0.3887, 0.4497], ["F", "2i", 0.2643, 0.4853, 0.6619], ["F", "2i", 0.363, 0.532, 0.8814], ["F", "2i", 0.3786, 0.1513, 0.1256], ["F", "2i", 0.473, 0.202, 0.3438]], "relaxed_in": "r²SCAN+rVV10", "starting_structure": "a measured one from the Crystallography Open Database"}, "ground_state": {"method": "r²SCAN+rVV10", "program": "dft", "energy_above_hull_meV_per_atom": 375, "band_gap_eV": 2.44, "magnetic_order": "none"}, "notes_on_the_results": {"notes": ["Spin–orbit coupling doesn't change the gap in r²SCAN on this structure, and so is taken not to change HSE06's.", "The remaining notes are on the crystal's structure and ground state.", "Its volume ends 9% smaller than in the measured structure from which it began. The calculation leaves out thermal and zero-point expansion."]}, "run_times": {"this_property": ["HSE06 single point with band energies (50 atoms, 24 k-points, bands at 4 k-points): 51 s on 32 vCPUs (Intel Xeon).", "r²SCAN single point, 2 runs (50 atoms): 14 s (24 k-points) and 25 s (84 k-points) on 16 vCPUs (Intel Xeon).", "r²SCAN single point with band energies, 2 runs (50 atoms, 24 k-points): 8 s (bands at 14 k-points) and 32 s (bands at 80 k-points) on 16 vCPUs.", "r²SCAN+SOC single point with band energies (50 atoms, 24 k-points, with a search for the band edges over many further k-points): 16 s on 16 vCPUs (AMD EPYC).", "Together these used 53 vCPU-minutes.", "Of these, the runs added for a study of the band edges with spin–orbit coupling (methods run: r²SCAN, r²SCAN+SOC) used 25 vCPU-minutes.", "A calculation may also rest on runs that weren't added for it."]}}